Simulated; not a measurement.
{"what": "The least recoil energy that knocks N off a surface, as in sputtering and in the ion step of plasma atomic layer etching", "surface": "a free monolayer of h-BN", "kick": "It's given to the N atom, 50° from the outward normal, towards one azimuth that was drawn at random from those with no atom straight ahead.", "series": "Other records change the material, its ending, the modifier, its coverage, the kicked atoms or the angle.", "method": "Born–Oppenheimer molecular dynamics in plane-wave PAW DFT, with r²SCAN in VASP, a cutoff of 400 eV and no dipole correction. It has Γ alone, Gaussian smearing of 0.08 eV, whose free energy it follows, and the PAW files B and N.", "search": "The kicked atoms are given one common velocity, and the rest start still, at 0 K. Velocity Verlet moves them on VASP's forces, with no thermostat and a time step that keeps each move under about 0.1 Å. As bonds stretch, the electrons are solved again from spin-polarised starts, and a lower state is taken. A trial near the threshold then goes back to about where that state became the lower. The energy that it still gains is added to the outward motion of the kicked atoms and their ligands. A trial ends once the leading atom has turned back, or has come clear, with whatever it carries, by 2.5 Å more than the covalent radii's sum and at least 4 Å, or by 0.8 Å less once it's over the whole slab and pulled by under 0.2 eV/Å. One that does neither in 1.6 ps or 700 steps, or that nears the slab's next image, counts as not leaving. One that is clear counts as leaving if it has energy to spare. That is its kinetic energy along the normal, less the binding that remains and the numerical drift of the total energy, of which a hot molecule, or one with atoms that weren't kicked, is charged only its rise's share. The binding comes from the slab and the fragment calculated apart, each neutral and as it stands. Kicks are tried until one that takes it off and one that doesn't lie within 6%. That assumes that a stronger kick never does less, which can fail where the atom runs into others or can take them with it. Where that seemed likely, a weaker kick was tried too.", "limits": "This is one site and one direction, and counts only the first flight. What leaves is taken to be neutral, and the electrons stay in their lowest state that was found. Their total spin is free to change, which a real flight may be too quick for, and would then cost more. There are no vibrations, which would spread the threshold, and no spin–orbit coupling, which would lower it for a heavy open-shell atom. It isn't the ion energy at which sputtering begins, since an ion passes on only part of its energy, and that has to be turned outwards.", "check_against_measurements": "Three thresholds in r²SCAN were checked against electron-beam damage. A threshold's largest part is the energy to free an atom, which was checked by 24 elements' cohesive energies, without zero-point or spin–orbit terms. In r²SCAN those are a mean of 0.36 eV (6%) off, and the differences between elements 0.51 eV (25%), of which 94% have the right sign. Those differences miss the mark of 20% that was set beforehand. The three thresholds meet theirs, which counts as a pass for a compound's bare sheet, though only one of them is such a sheet.", "slab": "B₇₅N₇₅, over 406 Å². The sheet has the bulk crystal's lattice, and hangs free. Its lattice is r²SCAN+rVV10's, from our DFT code. Its free atoms were relaxed in r²SCAN in VASP, to a largest force of 0.03 eV/Å.", "threshold_in_r²SCAN": {"eV": 21.1, "between_eV": [20.58, 21.58], "found": "as the middle of those two kicks, to within 2.4%", "the_N_leaves_just_above_it_as": "N", "ratio_to_the_frozen_removal_energy": 1.6}, "the_kicked_atoms": {"about": "In r²SCAN, before the kick. Bonds are judged by distance, up to 1.25 times the covalent radii's sum, but none is counted between a compound's cations, and only one for an H on a non-metal. Bader's charges scatter by about 0.1 e between like atoms.", "kicked_mass_Da": 14.0, "depth_of_the_N_under_the_highest_atom_Å": 0.0, "bonds_to_the_rest_Å": {"N–B": [1.44, 1.44, 1.44]}, "in_the_way": "Going straight, a kicked N would pass 1.15 Å from B 0. They're 1.44 Å apart at rest, and their covalent radii sum to 1.55. So it probably has to squeeze past, and the threshold may not be a measure of its bonds alone.", "Bader_charges_e": {"the_kicked_N": -2.22, "mean_of_the_atoms_that_hold_it": {"B": 2.22}}, "the_slab's_gap_on_these_k_points_eV": 5.43}, "frozen_removal_energy": {"about": "The energy to take the kicked atoms far away with every atom frozen, theirs and the slab's, as single points on the r²SCAN structure. The slab and the free atoms are each neutral, and each the lowest that a few starting spins led to. The other methods start from r²SCAN's electronic states, and only rVV10 has long-range dispersion. Nothing relaxes, so it's more than a desorption energy.", "eV": {"r²SCAN": 13.19, "r²SCAN+rVV10": 13.24, "PBEsol": 13.56, "RPBE": 12.57, "HSE06": 13.44}, "the_methods": "agree that it costs energy", "spread_eV": 0.99, "spread_%_of_r²SCAN's": 7.5, "moments_in_r²SCAN_μB": {"free N": 3, "the slab that is left": 1.0}}, "trials_in_r²SCAN": [{"kick_eV": 17.52, "outcome": "the N turned back", "after_fs": 40, "steps_calculated": 34, "highest_rise_Å": 2.06, "gained_by_changes_of_spin_state_eV": 0.01, "drift_of_the_total_energy_%_of_the_kick": 0.4}, {"kick_eV": 20.58, "outcome": "the N turned back", "after_fs": 71, "steps_calculated": 53, "highest_rise_Å": 2.95, "gained_by_changes_of_spin_state_eV": 0.05, "drift_of_the_total_energy_%_of_the_kick": 0.4}, {"kick_eV": 21.58, "outcome": "N leaves", "after_fs": 56, "steps_calculated": 52, "highest_rise_Å": 3.8, "kinetic_energy_along_the_normal_eV": 1.07, "binding_that_remains_eV": 0.09, "spare_eV": 1.02, "gained_by_changes_of_spin_state_eV": 0.06, "drift_of_the_total_energy_%_of_the_kick": -0.2}, {"kick_eV": 22.62, "outcome": "N leaves", "after_fs": 48, "steps_calculated": 55, "highest_rise_Å": 3.95, "kinetic_energy_along_the_normal_eV": 2.64, "binding_that_remains_eV": 0.1, "spare_eV": 2.5, "gained_by_changes_of_spin_state_eV": 0.04, "drift_of_the_total_energy_%_of_the_kick": 0.2}, {"kick_eV": 29.2, "outcome": "N leaves", "after_fs": 31, "steps_calculated": 53, "highest_rise_Å": 3.78, "kinetic_energy_along_the_normal_eV": 9.11, "binding_that_remains_eV": 0.1, "spare_eV": 8.95, "gained_by_changes_of_spin_state_eV": 0.09, "drift_of_the_total_energy_%_of_the_kick": 0.2}], "the_slowest_flight_that_left": {"about": "In r²SCAN, after the kick of 21.58 eV. The rise, the kinetic energy and the pull are along the normal, for the centre of mass of the kicked atoms with any ligands that hung on them, less any that have broken away. Their moment is that within the PAW spheres, which hold only part of it.", "columns": ["fs", "rise_Å", "kinetic_energy_eV", "the_cell's_potential_energy_eV", "pull_back_eV_per_Å", "moment_μB"], "rows": [[5.01, 0.55, 8.84, 6.15, -0.56, 0.0], [9.82, 1.07, 7.81, 10.01, 3.42, 0.31], [14.78, 1.56, 6.24, 11.78, 3.24, 0.94], [20.58, 2.06, 4.45, 13.63, 3.79, 1.09], [27.78, 2.55, 2.63, 16.22, 3.26, 1.32], [37.45, 3.05, 1.41, 17.42, 1.56, 1.62], [49.57, 3.55, 1.14, 15.22, 0.36, 1.8]], "hardest_pull_eV_per_Å": 3.81, "at_a_rise_of_Å": 2.14, "as_N_comes_clear": {"angle_from_the_normal_deg": 20, "kinetic_energy_of_its_sideways_motion_eV": 0.14, "kinetic_energy_of_the_slab_eV": 4.58, "largest_move_of_an_atom_of_the_slab_Å": 0.71}}, "least_energy_of_a_particle_that_could_give_the_kick": {"about": "By the kinematics of one elastic head-on collision, from the r²SCAN threshold. They hold only for one direct hit from behind the atom, as by an electron that has crossed a thin foil, and aren't thresholds for a plasma's ions.", "an_ion_eV": {"He": 30.5, "Ne": 21.8, "Ar": 27.4, "Kr": 42.9, "Xe": 60.5}, "an_electron_keV": 120.0}, "tests_of_the_method": {"The frozen removal energy in r²SCAN on a shifted 2×2 mesh": {"eV": 13.19, "difference_eV": 0.0, "difference_%": 0.0}}, "structure": {"about": "In Å, with atoms counted from 0.", "cell": [[18.754, 10.828, 0.0], [-18.754, 10.828, 0.0], [0.0, 0.0, 14.0]], "symbols": ["B", "B", "B", "B", "B", "B", "B", "B", "B", "B", "B", "B", "B", "B", "B", "B", "B", "B", "B", "B", "B", "B", "B", "B", "B", "N", "N", "N", "N", "N", "N", "N", "N", "N", "N", "N", "N", "N", "N", "N", "N", "N", "N", "N", "N", "N", "N", "N", "N", "N", "B", "B", "B", "B", "B", "B", "B", "B", "B", "B", "B", "B", "B", "B", "B", "B", "B", "B", "B", "B", "B", "B", "B", "B", "B", "N", "N", "N", "N", "N", "N", "N", "N", "N", "N", "N", "N", "N", "N", "N", "N", "N", "N", "N", "N", "N", "N", "N", "N", "N", "B", "B", "B", "B", "B", "B", "B", "B", "B", "B", "B", "B", "B", "B", "B", "B", "B", "B", "B", "B", "B", "B", "B", "B", "B", "N", "N", "N", "N", "N", "N", "N", "N", "N", "N", "N", "N", "N", "N", "N", "N", "N", "N", "N", "N", "N", "N", "N", "N", "N"], "positions": [[0.0, 1.444, 2.028], [-1.25, 3.609, 2.017], [-2.5, 5.774, 2.005], [-3.75, 7.94, 2.004], [-5.001, 10.106, 2.016], [-16.253, 12.271, 2.015], [1.25, 3.609, 2.016], [0.0, 5.774, 2.006], [-1.25, 7.94, 2.002], [-2.5, 10.106, 2.006], [-13.753, 12.271, 2.002], [3.751, 3.609, 2.005], [2.501, 5.774, 2.002], [1.25, 7.94, 2.0], [0.0, 10.105, 2.001], [-11.252, 12.271, 2.002], [-12.502, 14.437, 2.0], [5.001, 5.774, 2.0], [3.751, 7.94, 2.002], [2.501, 10.105, 2.004], [-8.752, 12.271, 2.015], [-10.002, 14.437, 2.006], [7.502, 5.774, 2.001], [6.252, 7.94, 2.006], [5.001, 10.106, 2.015], [-17.504, 11.549, 2.024], [0.0, 2.887, 2.026], [-1.25, 5.053, 2.01], [-2.5, 7.218, 2.003], [-3.75, 9.384, 2.009], [-15.003, 11.549, 2.008], [2.501, 2.887, 2.013], [1.251, 5.053, 2.008], [0.0, 7.218, 2.002], [-1.25, 9.384, 2.003], [-12.502, 11.549, 2.001], [-13.752, 13.715, 2.002], [3.751, 5.053, 2.002], [2.501, 7.218, 2.0], [1.25, 9.384, 2.002], [-10.002, 11.549, 2.007], [-11.252, 13.715, 2.002], [6.252, 5.053, 2.0], [5.001, 7.218, 2.002], [3.751, 9.384, 2.007], [-7.502, 11.549, 2.024], [-8.752, 13.715, 2.015], [-10.002, 15.88, 2.004], [7.502, 7.218, 2.004], [6.252, 9.384, 2.014], [-6.251, 12.271, 2.028], [-7.502, 14.436, 2.017], [-8.752, 16.602, 2.005], [8.752, 7.94, 2.004], [7.502, 10.106, 2.016], [-3.751, 12.271, 2.015], [-5.001, 14.437, 2.016], [-6.251, 16.602, 2.006], [11.253, 7.94, 2.002], [10.002, 10.106, 2.006], [-1.25, 12.271, 2.002], [-2.5, 14.437, 2.005], [-3.75, 16.602, 2.002], [-5.001, 18.768, 2.0], [12.503, 10.105, 2.001], [1.25, 12.271, 2.002], [0.0, 14.437, 2.0], [-1.25, 16.602, 2.0], [-2.5, 18.768, 2.002], [15.003, 10.105, 2.004], [3.751, 12.271, 2.015], [2.501, 14.437, 2.006], [1.25, 16.602, 2.001], [0.0, 18.768, 2.006], [-1.25, 20.933, 2.015], [-5.001, 11.549, 2.024], [-6.251, 13.715, 2.026], [-7.501, 15.88, 2.01], [10.002, 7.218, 2.003], [8.752, 9.384, 2.009], [-2.5, 11.549, 2.008], [-3.75, 13.715, 2.013], [-5.001, 15.88, 2.008], [-6.251, 18.046, 2.002], [11.253, 9.384, 2.003], [0.0, 11.549, 2.001], [-1.25, 13.715, 2.002], [-2.5, 15.88, 2.002], [-3.75, 18.046, 2.0], [13.753, 9.384, 2.002], [2.501, 11.549, 2.007], [1.251, 13.715, 2.002], [0.0, 15.88, 2.0], [-1.25, 18.046, 2.002], [-2.5, 20.211, 2.007], [5.001, 11.549, 2.024], [3.751, 13.715, 2.015], [2.501, 15.88, 2.004], [1.25, 18.046, 2.004], [0.0, 20.211, 2.014], [6.251, 12.271, 2.028], [5.001, 14.436, 2.017], [3.751, 16.602, 2.005], [2.501, 18.768, 2.004], [-17.504, 10.106, 2.016], [8.752, 12.271, 2.015], [7.502, 14.437, 2.016], [6.252, 16.602, 2.006], [-13.752, 7.94, 2.002], [-15.003, 10.106, 2.006], [11.253, 12.271, 2.002], [10.002, 14.437, 2.005], [-10.002, 5.774, 2.002], [-11.252, 7.94, 2.0], [-12.502, 10.105, 2.001], [13.753, 12.271, 2.002], [-6.251, 3.609, 2.0], [-7.501, 5.774, 2.0], [-8.752, 7.94, 2.002], [-10.002, 10.105, 2.004], [16.254, 12.271, 2.015], [-3.75, 3.609, 2.006], [-5.001, 5.774, 2.001], [-6.251, 7.94, 2.006], [-7.501, 10.106, 2.015], [7.502, 11.549, 2.024], [6.252, 13.715, 2.026], [5.001, 15.88, 2.01], [3.751, 18.046, 2.003], [-16.253, 9.384, 2.009], [10.002, 11.549, 2.008], [8.752, 13.715, 2.013], [7.502, 15.88, 2.008], [6.252, 18.046, 2.002], [-13.753, 9.384, 2.003], [12.503, 11.549, 2.001], [11.253, 13.715, 2.002], [-8.752, 5.053, 2.002], [-10.002, 7.218, 2.0], [-11.252, 9.384, 2.002], [15.003, 11.549, 2.007], [-5.001, 2.887, 2.002], [-6.251, 5.053, 2.0], [-7.501, 7.218, 2.002], [-8.752, 9.384, 2.007], [17.504, 11.549, 2.024], [-2.5, 2.887, 2.015], [-3.75, 5.053, 2.004], [-5.001, 7.218, 2.004], [-6.251, 9.384, 2.014]], "held_atoms": [], "kicked_atoms": [26], "direction_of_the_kick": [0.47, -0.605, 0.643], "moves_of_over_0.2_Å_by_the_end_of_the_trial_at_21.58_eV": {"B 0": [0.13, 0.07, 0.43], "B 1": [0.08, -0.07, 0.18], "B 6": [-0.1, -0.14, 0.29], "B 7": [0.04, -0.07, 0.35], "B 12": [0.05, -0.09, 0.23], "N 26": [1.62, -1.02, 3.8], "N 27": [0.03, -0.08, 0.2], "N 31": [0.05, -0.13, 0.24], "N 32": [0.06, 0.0, 0.7], "B 120": [0.12, -0.07, 0.25], "N 145": [0.08, -0.08, 0.53]}}, "run_times": ["r²SCAN relaxation in VASP (150 atoms): 323 s on 32 vCPUs (AMD EPYC).", "single point in VASP (r²SCAN), 7 runs (149 to 150 atoms): 272 to 1,229 s each on 32 vCPUs (AMD EPYC, Intel Xeon).", "single points of a free atom or molecule in VASP, in several spin states (r²SCAN) (1 atoms): 18 s on 16 vCPUs (AMD EPYC).", "a leg of a r²SCAN trajectory in VASP, 12 runs (150 atoms): 1,091 to 5,559 s each on 32 vCPUs (AMD EPYC, Intel Xeon).", "single points in VASP (r²SCAN, r²SCAN+rVV10, PBEsol, RPBE), 2 runs (149 to 150 atoms): 238 to 394 s each on 32 vCPUs (AMD EPYC, Intel Xeon).", "single points of a free atom or molecule in VASP, in several spin states (r²SCAN, r²SCAN+rVV10, PBEsol, RPBE) (1 atoms): 28 s on 16 vCPUs (AMD EPYC).", "r²SCAN single point in VASP, with Bader's charges by critic2 (150 atoms): 300 s on 32 vCPUs (AMD EPYC).", "single points in VASP (r²SCAN, HSE06), 2 runs (149 to 150 atoms): 966 to 1,429 s each on 32 vCPUs (AMD EPYC).", "single points of a free atom or molecule in VASP, in several spin states (r²SCAN, HSE06) (1 atoms): 52 s on 16 vCPUs (AMD EPYC)."]}